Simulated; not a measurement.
{"material": "amorphous SiO₂/largely crystalline HfO₂ with an oxide layer of 75% Sr and 25% Sc", "family": "dipole layers between amorphous silica and largely crystalline hafnia", "design": {"dopant": "Sc", "codopant": "Sr", "share": 75}, "added_cations_1e14_per_cm2": {"Sc": 1.81, "Sr": 5.44}, "method": "Learned potentials made this structure. NEP89 quenched the two films, and PET-MAD relaxed them, and then, with every mass set to 25 u, melted the middle of the stack at 5000 K, held it at 3200 K for 4.5 ps, cooled it to 1400 K in 9 ps and then to 100 K, and relaxed it. r²SCAN at 500 eV (PAW, Γ point, dipole correction) then relaxed it for up to 12 steps, towards 0.12 eV/Å. Atoms tagged 0 stayed where the potentials put them, and those tagged 2 moved as one body. The undoped stacks' and crystalline oxides' values were calculated beforehand in the DFT code, with the same PAW files. A threshold shift is the vacuum step of a blank, which is the same stack with a layer of HfO₂, less this stack's.", "check_against_measurements": "This method missed its check: for six elements, differences between mean shifts were 0.32 V off, where 0.25 was allowed and predicting no change gives 0.44. That supports a large change's direction, and not its size. The other quantities are unchecked. Measured with Sc alone, in other stacks: −0.05 V for a whole film of its oxide, with fixed charge taken out (Adachi et al., ECS Transactions 11(4), 157, 2007). Measured with Sr alone, in other stacks: the most negative of five caps of unknown dose (Kirsch et al., Applied Physics Letters, 2008), whose shifts were 0.25 to 0.6 V in size (Sivasubramani et al., VLSI Symposium 2007).", "limits": "There is no silicon channel, gate metal or fixed charge, and the layer was put at the interface by hand. The potentials have no explicit long-range electrostatics. PET-MAD's energies favour large dipoles more than r²SCAN's do, so it probably exaggerates differences between layers. The slab's free faces can set its gap. The melt's height is fixed by an assumed volume for each oxide, which the added thickness mostly repeats.", "note": "This is one small glass. Its step scatters from glass to glass by 0.6 to 1.2 V, depending on the layer, so only the mean of many is a prediction. A state's shares are as the DFT code divides it among the atoms, and another division would give other shares.", "zero_of_the_shifts": "The blank only adds HfO₂ to HfO₂, which should shift nothing, yet its vacuum step lies 0.26 ± 0.05 V from that of the stack with no layer, for an unknown cause. So the zero of these shifts is unsure by about that much, and those from the blank were mostly more negative than the measured ones.", "threshold_shift_of_all_cells_V": {"mean": -0.955, "standard_error": 0.077, "cells": 127, "mean_from_the_stack_with_no_layer": -0.691}, "r2SCAN": {"vacuum_step_hafnia_less_silica_eV": -0.234, "slab_gap_eV": 4.178, "highest_filled_state_shares": {"O": 0.95, "Si": 0.0, "Hf": 0.05, "Sc": 0.0, "Sr": 0.0}, "lowest_empty_state_shares": {"O": 0.55, "Si": 0.09, "Hf": 0.31, "Sc": 0.02, "Sr": 0.04}, "threshold_shift_V": -0.782, "largest_force_left_eV_per_angstrom": 0.184, "dopants": {"Sc": {"effective_coordination_number": 5.6, "oxygen_bond_angstrom": 2.095, "share_of_its_oxygens_on_Si": 0.18, "share_of_its_oxygens_on_Hf": 0.91}, "Sr": {"effective_coordination_number": 6.16, "oxygen_bond_angstrom": 2.56, "share_of_its_oxygens_on_Si": 0.71, "share_of_its_oxygens_on_Hf": 0.45}}, "Si_O_Si_bridges": 40, "oxygens_on_one_Si": 17, "O_O_bonds": 0}, "structure_from_the_learned_potentials": {"cell_angstrom": [10.5, 10.5, 29.0], "elements": "O Si O O O Si Si Si Si O O Si O O O O Si O O O O O O Si O Si O O O O O Si O O O O Si O O Si O O Si O Si Si O O O Si Si Si Si O Si Si O Si O O O Si Si O O O O O O O O O O Hf O O O Hf Hf Hf O O O Hf O O O O Hf Hf Hf Hf O Hf Hf O O O O O Hf Hf O O O Hf Hf Hf O O O O O O O Hf O O O O O O O Hf O O Hf Hf Hf O O Hf O O O O Hf O O O O O O Hf O O O Sc Sr Sr O O O O Sr Sr Sc Sr O O Sr", "tags": "10011101111111000001100011010111011110101011100001010001110100000111000122221112212121111111212211222121222122221112111221121212211122112211221211111111111111111", "positions_angstrom": [[3.084, 8.227, 11.24], [4.524, 10.298, 6.042], [1.972, 4.996, 6.588], [3.043, 10.499, 9.811], [3.83, 2.988, 10.814], [5.269, 4.638, 14.409], [3.104, 3.962, 7.158], [0.165, 3.489, 14.917], [4.696, 8.38, 11.496], [0.944, 8.964, 10.048], [8.071, 6.613, 12.747], [2.207, 9.554, 10.836], [5.118, 1.159, 15.718], [7.812, 3.021, 10.59], [4.598, 0.019, 7.68], [3.506, 0.895, 5.378], [0.924, 6.164, 7.053], [7.426, 4.479, 6.435], [9.435, 8.549, 8.752], [8.989, 7.728, 16.076], [7.396, 0.445, 12.6], [1.912, 10.171, 6.983], [0.801, 6.593, 8.622], [9.848, 1.529, 6.386], [9.397, 3.328, 15.926], [6.642, 5.998, 12.058], [3.828, 8.836, 5.818], [9.888, 1.01, 12.335], [4.62, 3.964, 6.491], [6.017, 5.914, 13.703], [3.428, 5.288, 11.213], [0.066, 7.698, 9.594], [3.237, 8.404, 8.336], [4.032, 4.019, 13.448], [5.579, 7.079, 11.491], [10.366, 7.29, 13.728], [3.821, 8.586, 14.369], [7.57, 10.186, 7.635], [5.967, 4.375, 11.836], [2.565, 8.672, 6.862], [9.117, 9.005, 12.095], [9.697, 3.078, 6.792], [4.393, 4.098, 11.869], [1.301, 3.967, 10.404], [10.381, 8.025, 15.309], [2.15, 1.126, 6.261], [9.974, 0.565, 7.699], [9.91, 5.659, 6.669], [6.497, 2.114, 7.022], [2.833, 4.16, 10.113], [7.138, 0.727, 6.451], [8.67, 0.034, 11.765], [8.919, 4.444, 7.141], [8.658, 4.427, 8.759], [4.135, 9.626, 8.964], [7.342, 4.313, 9.761], [5.201, 9.186, 10.121], [9.379, 7.46, 12.39], [6.092, 4.233, 8.637], [4.701, 8.973, 13.027], [2.488, 2.455, 7.157], [8.942, 10.105, 8.517], [6.124, 3.7, 7.094], [1.508, 7.546, 6.379], [8.492, 1.073, 5.606], [7.42, 5.707, 10.573], [8.769, 0.202, 10.062], [10.182, 6.93, 11.028], [3.309, 4.565, 8.623], [6.03, 0.002, 5.506], [0.724, 1.404, 5.529], [6.432, 3.62, 14.814], [3.508, 2.785, 21.804], [5.258, 3.902, 22.085], [0.011, 5.312, 21.603], [5.251, 5.273, 23.554], [3.526, 9.573, 17.932], [1.663, 2.882, 18.391], [6.97, 5.491, 19.384], [7.011, 1.319, 23.194], [7.009, 0.062, 21.613], [1.796, 9.435, 19.95], [1.757, 0.023, 23.566], [3.6, 0.213, 16.215], [7.005, 8.036, 21.795], [5.202, 4.28, 19.785], [4.53, 5.115, 15.755], [7.366, 4.296, 17.812], [5.246, 8.149, 18.264], [3.543, 0.399, 19.548], [10.454, 5.465, 19.585], [0.828, 0.369, 13.717], [3.496, 5.313, 21.603], [7.039, 0.407, 19.361], [8.762, 3.901, 22.088], [8.755, 5.276, 23.555], [10.47, 9.237, 18.05], [5.172, 6.752, 19.7], [8.763, 0.023, 23.565], [5.258, 0.024, 23.568], [5.256, 9.154, 22.095], [3.505, 5.525, 19.454], [3.505, 0.061, 21.611], [3.078, 1.616, 17.586], [0.01, 2.786, 21.806], [3.502, 6.564, 23.189], [1.759, 3.903, 22.092], [10.475, 0.229, 19.476], [0.01, 0.064, 21.607], [0.004, 8.038, 21.798], [5.262, 2.466, 23.614], [1.751, 7.716, 23.618], [8.733, 4.147, 19.96], [2.97, 4.451, 17.752], [8.788, 1.476, 19.702], [3.51, 1.316, 23.194], [4.756, 8.922, 15.683], [8.888, 6.649, 19.298], [3.51, 6.99, 17.726], [1.761, 2.466, 23.622], [5.256, 7.714, 23.616], [1.826, 4.153, 20.023], [0.086, 4.226, 18.062], [7.003, 6.566, 23.184], [8.68, 9.448, 19.908], [7.001, 5.312, 21.599], [8.865, 2.852, 18.097], [8.756, 9.154, 22.091], [0.01, 1.315, 23.195], [1.798, 1.471, 19.843], [6.876, 9.462, 17.864], [2.718, 5.882, 16.146], [7.012, 2.787, 21.801], [8.752, 7.716, 23.615], [5.215, 9.391, 19.927], [1.58, 6.652, 19.378], [1.754, 9.154, 22.092], [3.504, 8.037, 21.804], [0.104, 1.634, 17.931], [10.38, 9.606, 14.889], [1.755, 5.274, 23.565], [8.76, 2.466, 23.621], [5.256, 1.399, 19.375], [0.004, 6.568, 23.188], [7.439, 1.508, 17.57], [1.352, 4.616, 15.308], [1.833, 10.423, 12.098], [8.59, 8.26, 18.158], [7.054, 10.393, 15.531], [7.895, 5.513, 15.754], [0.994, 2.04, 14.723], [6.819, 6.909, 17.806], [3.138, 7.119, 14.418], [10.091, 3.983, 13.483], [7.867, 2.823, 13.001], [1.439, 5.469, 12.76], [1.742, 8.29, 18.271], [5.327, 2.997, 17.344], [2.665, 9.853, 14.588], [1.141, 7.455, 16.21], [10.048, 2.501, 10.004]]}, "structure_after_r2SCAN": {"cell_angstrom": [10.5, 10.5, 29.0], "elements": "O Si O O O Si Si Si Si O O Si O O O O Si O O O O O O Si O Si O O O O O Si O O O O Si O O Si O O Si O Si Si O O O Si Si Si Si O Si Si O Si O O O Si Si O O O O O O O O O O Hf O O O Hf Hf Hf O O O Hf O O O O Hf Hf Hf Hf O Hf Hf O O O O O Hf Hf O O O Hf Hf Hf O O O O O O O Hf O O O O O O O Hf O O Hf Hf Hf O O Hf O O O O Hf O O O O O O Hf O O O Sc Sr Sr O O O O Sr Sr Sc Sr O O Sr", "tags": "10011101111111000001100011010111011110101011100001010001110100000111000122221112212121111111212211222121222122221112111221121212211122112211221211111111111111111", "positions_angstrom": [[3.026, 8.492, 11.38], [4.524, 10.298, 6.042], [1.972, 4.996, 6.588], [3.007, 10.541, 9.71], [3.604, 2.984, 10.796], [4.983, 4.716, 14.329], [3.104, 3.962, 7.158], [0.074, 3.47, 14.369], [4.662, 8.494, 11.528], [0.938, 8.889, 10.078], [7.914, 6.393, 12.716], [2.118, 9.719, 10.771], [4.599, 1.234, 15.435], [7.766, 3.072, 10.64], [4.598, 0.019, 7.68], [3.506, 0.895, 5.378], [0.924, 6.164, 7.053], [7.426, 4.479, 6.435], [9.435, 8.549, 8.752], [8.562, 7.86, 15.739], [6.973, 0.448, 12.405], [1.912, 10.171, 6.983], [0.801, 6.593, 8.622], [9.848, 1.529, 6.386], [9.119, 3.48, 15.06], [6.435, 5.966, 11.983], [3.828, 8.836, 5.818], [9.479, 0.834, 12.405], [4.62, 3.964, 6.491], [5.733, 5.974, 13.602], [3.35, 5.322, 11.135], [0.029, 7.679, 9.566], [3.237, 8.404, 8.336], [3.797, 4.021, 13.37], [5.456, 7.141, 11.431], [10.106, 7.373, 13.532], [3.55, 8.633, 14.207], [7.57, 10.186, 7.635], [5.801, 4.352, 11.795], [2.565, 8.672, 6.862], [8.533, 8.864, 11.92], [9.697, 3.078, 6.792], [4.224, 4.083, 11.822], [1.172, 4.164, 10.198], [10.009, 8.109, 15.075], [2.15, 1.126, 6.261], [9.974, 0.565, 7.699], [9.91, 5.659, 6.669], [6.497, 2.114, 7.022], [2.72, 4.207, 10.052], [7.138, 0.727, 6.451], [8.288, -0.042, 11.67], [8.919, 4.444, 7.141], [8.658, 4.427, 8.759], [4.135, 9.626, 8.964], [7.338, 4.32, 9.735], [5.18, 9.275, 10.155], [9.075, 7.401, 12.245], [6.092, 4.233, 8.637], [4.725, 9.021, 13.087], [2.488, 2.455, 7.157], [8.942, 10.105, 8.517], [6.124, 3.7, 7.094], [1.508, 7.546, 6.379], [8.492, 1.073, 5.606], [7.238, 5.735, 10.502], [8.654, 0.196, 10.033], [9.994, 6.926, 10.944], [3.309, 4.565, 8.623], [6.03, 0.002, 5.506], [0.724, 1.404, 5.529], [6.12, 3.681, 14.738], [2.933, 2.94, 21.44], [4.683, 4.057, 21.722], [-0.563, 5.467, 21.24], [4.677, 5.428, 23.191], [2.917, 9.767, 17.582], [1.062, 3.032, 18.017], [6.41, 5.679, 19.034], [6.436, 1.474, 22.831], [6.434, 0.217, 21.249], [1.225, 9.593, 19.605], [1.182, 0.178, 23.203], [3.014, 0.431, 15.899], [6.431, 8.191, 21.432], [4.636, 4.429, 19.425], [4.181, 5.23, 15.619], [6.853, 4.434, 17.523], [4.721, 8.319, 17.856], [2.969, 0.568, 19.205], [9.916, 5.604, 19.218], [0.608, 0.418, 13.534], [2.922, 5.468, 21.24], [6.453, 0.516, 19.038], [8.187, 4.056, 21.724], [8.18, 5.43, 23.192], [9.945, 9.361, 17.7], [4.641, 6.906, 19.321], [8.189, 0.178, 23.201], [4.684, 0.178, 23.204], [4.681, 9.308, 21.732], [2.976, 5.686, 19.12], [2.93, 0.216, 21.248], [2.539, 1.823, 17.258], [-0.564, 2.941, 21.442], [2.927, 6.719, 22.825], [1.184, 4.058, 21.728], [9.923, 0.342, 19.13], [-0.565, 0.218, 21.244], [-0.57, 8.192, 21.435], [4.687, 2.621, 23.251], [1.176, 7.871, 23.255], [8.195, 4.29, 19.641], [2.387, 4.601, 17.422], [8.21, 1.605, 19.485], [2.935, 1.471, 22.831], [4.307, 8.982, 15.608], [8.35, 6.78, 18.922], [2.984, 7.138, 17.422], [1.186, 2.62, 23.258], [4.682, 7.868, 23.253], [1.213, 4.284, 19.643], [-0.559, 4.368, 17.643], [6.429, 6.721, 22.82], [8.124, 9.58, 19.538], [6.426, 5.467, 21.236], [8.275, 2.949, 17.977], [8.182, 9.309, 21.728], [-0.564, 1.469, 22.832], [1.208, 1.621, 19.461], [6.359, 9.619, 17.494], [2.323, 5.97, 15.861], [6.438, 2.942, 21.438], [8.177, 7.87, 23.252], [4.665, 9.547, 19.539], [1.036, 6.791, 19.061], [1.18, 9.309, 21.728], [2.929, 8.191, 21.441], [-0.527, 1.775, 17.606], [10.164, 9.676, 14.704], [1.18, 5.429, 23.202], [8.185, 2.621, 23.258], [4.689, 1.549, 19.057], [-0.57, 6.722, 22.825], [6.886, 1.668, 17.318], [1.08, 4.71, 14.825], [1.515, 10.793, 11.772], [8.05, 8.409, 17.803], [6.449, 10.352, 15.085], [7.658, 5.562, 15.552], [0.94, 2.014, 14.637], [6.306, 7.077, 17.449], [2.851, 7.185, 14.149], [10.373, 3.607, 12.757], [7.648, 2.806, 13.038], [1.297, 5.656, 12.451], [1.226, 8.419, 17.951], [4.832, 3.111, 17.081], [2.384, 9.866, 14.198], [0.717, 7.473, 15.97], [10.088, 2.517, 10.502]]}, "run_times": ["melt and quench of 2 cells with the learned potential PET-MAD, 64 runs (161 atoms): 1,983 to 5,101 s each on 4 vCPUs (AMD EPYC, Intel Xeon).", "r²SCAN relaxation, 127 runs (161 atoms): 94 to 748 s each on 16 vCPUs (AMD EPYC, Intel Xeon).", "HSE06 single point, 4 runs (161 atoms): 388 to 964 s each on 16 vCPUs (AMD EPYC, Intel Xeon)."]}